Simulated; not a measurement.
{"formula": "AgI", "space_group": "P6_3mc", "property": "effective masses", "method": {"name": "r²SCAN+rVV10 without spin–orbit coupling or phonons, as the bare bands' conductivity masses, averaged over each edge's carriers at 300 K", "program": "The DFT code and BoltzTraP2 26.3.1", "known_error": "In our tests against HSE06 with spin–orbit coupling, r²SCAN's mean masses were 8% off for the electrons of 12 semiconductors and 13% off for the holes of nine, which were mostly too light."}, "notes": ["A carrier's mass is the harmonic mean over directions.", "The distance to the next band is the least at one k-point, among the states within 0.1 eV of the edge.", "Spin–orbit coupling on its heavy atoms can change the masses markedly.", "Spin–orbit coupling splits a degenerate valence top, and can make the holes' density-of-states mass lighter.", "The remaining notes are on the crystal's structure and ground state.", "r²SCAN+rVV10 puts Cu's and Ag's filled d levels too high, so such a compound's gap is typically 1 to 2 eV too narrow, and can close.", "With spin–orbit coupling a gap in r²SCAN+rVV10 is usually too narrow, so it needn't be nearer the real one than the gap without."], "structure": {"cell": {"a": 4.443, "c": 14.875}, "sites": [["Ag", "2a", 0, 0, 0], ["Ag", "2b", "1/3", "2/3", 0.1027], ["I", "2a", 0, 0, 0.1923], ["I", "2b", "1/3", "2/3", 0.9102]], "relaxed_in": "r²SCAN+rVV10", "starting_structure": "a calculated one from the Materials Project"}, "values": {"electron_mass_mₑ": 0.26, "electron_masses_by_direction_mₑ": {"in the ab plane": 0.3, "along c": 0.2}, "electron_density_of_states_mass_mₑ": 0.25, "effective_density_of_conduction_states_at_300_K_per_cm3": 3.2e+18, "conduction_bottom_at": "Γ", "distance_to_the_next_conduction_band_eV": 1.15, "hole_mass_mₑ": 1.8, "hole_masses_by_direction_mₑ": {"in the ab plane": 2.0, "along c": 1.4}, "hole_density_of_states_mass_mₑ": 3.6, "effective_density_of_valence_states_at_300_K_per_cm3": 1.7e+20, "valence_top_at": "Γ", "distance_to_the_next_valence_band_eV": 0.0}, "measured": ["Measured on AgI (phase not stated): electron mass 0.53 m_e (weighted average over directions)."], "ground_state": {"method": "r²SCAN+rVV10", "program": "dft", "energy_above_hull_meV_per_atom": 0, "magnetic_order": "none"}, "notes_on_the_results": {"notes": ["Two bands meet at the valence top, to within 5 meV."]}, "run_times": {"this_property": ["r²SCAN+rVV10 single point with band energies (8 atoms, 50 k-points, bands at 28 k-points): 17 s on 4 vCPUs (AMD EPYC).", "r²SCAN+rVV10 single point with band energies, 5 runs (8 atoms, 50 k-points): from 10 s (bands at 101 k-points) to 22 s (bands at 320 k-points) on 16 vCPUs (AMD EPYC), summing to 77 s.", "BoltzTraP2, band interpolation and Boltzmann transport (8 atoms, 10 bands, 466 irreducible k-points): 25 s on 4 vCPUs (AMD EPYC).", "Together these used 23 vCPU-minutes."]}}